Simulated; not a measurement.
{"fragment": "H", "formula": "H", "covered_by": "Br*, 12 in the cell, or 7.9 a nm²", "face": "TaSi₂(10-12)", "about": "Part of a network of reactions for the thermal atomic layer deposition of TaSi2 on itself. The slab was cut from the crystal at rev-vdW-DF2's lattice (a = 4.800, c = 6.586 Å), and is 7.6 Å thick, with its lowest 52% of atoms held and Si outermost. In rev-vdW-DF2 it had the lowest surface energy of 24 endings of 6 low-index faces that aren't polar, each in its smallest cell, at chemical potentials midway between those of the film's equilibria with its two neighbouring solids. In rev-vdW-DF2's tests of this slab with Cl, CO and an adatom, a finer k-mesh than the energies' moved an energy of adsorption by up to 0.009 eV (0.6%), a wider cell (where the site was the same) by 0.01 eV (0.7%), and more held layers by 0.06 eV (3.8%), where the percentages are of those energies' mean size.", "method": "Plane-wave PAW DFT in our DFT code. rev-vdW-DF2 made the structures and vibrations, from starts that learned potentials proposed, and r²SCAN+rVV10, optB88-vdW and RPBE are single points on those structures. optB88-vdW is close kin to rev-vdW-DF2, so their agreement shows little. RPBE has no dispersion, so it binds large fragments too weakly, to the slab and to each other. A star marks what is adsorbed. Energies are electronic, with no zero-point energy unless they say so. PET-MAD ran with D3 dispersion. The slab is Ta27Si60, with its lowest 45 atoms held, in a cell of 1.53 nm² by 22.5 Å, with a dipole correction. Its k-mesh is 2×2 shifted for structures and 3×3 shifted for energies, which are extrapolated from a Gaussian smearing of 0.2 eV. Each energy had a search for lower electronic states. rev-vdW-DF2's also tested for a magnet, and the other methods have spin only where it found one. In a bond or a structure the slab's atoms are marked (s) and the layer's (l), and z is from the slab's highest atom under the layer alone. Atoms count as bonded within 1.22 times the sum of their covalent radii plus 0.1 Å, and hollows of different stacking aren't told apart. Wavenumbers are with the slab held still, so by the reduced mass the stretch of a bond to one of its atoms is too low, by up to about half where that atom is much the lighter. The layer is held still too, so the stretch of a heavy atom's bond to one of its light atoms can be several times too low. The layer's copies are spectators, and whatever the equation names is added to them. Every structure has that same count, which stay whole on the slab but are arranged anew, and its energy is taken against the layer alone, as its own search arranged it, which needn't be the lowest way. What is added can squeeze the spectators into the rest of a small cell, which can cost more than on a wide face at this coverage. Only a metal atom that is added, bare or in a complex, may bond to spectators, and not if one of its ligands is their like. Any other bond to one counts as another species, and so as another step. Whether such a layer would form, or last at a process's temperature, isn't tested here.", "the_layer_alone_in_rev-vdW-DF2": {"copies_by_their_bonds": {"Br to 1 Si and 1 Ta": 6, "Br to 1 Si": 5, "Br to 1 Ta": 1}, "it_rebuilds_the_face": "It moves atoms of the slab by up to about 1.4 Å."}, "known_errors": ["Against 9 binding energies of H, O and small molecules on Ru, Rh and Ir, derived from measurements, the mean absolute error was 0.33 eV (29% of the mean size) in rev-vdW-DF2, 0.49 (43%) in r²SCAN+rVV10, 0.33 (29%) in optB88-vdW and 0.29 (25%) in RPBE. In rev-vdW-DF2, all of them were too strong. RPBE's error is mostly that of NH₃ and two alkanes, which it binds too weakly or not at all. In rev-vdW-DF2, 7 differences between them of over 0.2 eV (0.61 on average) were 25% off, and 100% had the right sign. So rev-vdW-DF2 missed our pass mark (0.2 eV and 25%, with differences under 50% off and 85% right in sign). Trends between faces are barely tested. No measured case had a halogen, a precursor or a large ligand, or was on Mo or a compound.", "That check is of clean faces. Among spectators only two values were checked, water's binding among O on Ru and CO's barrier to burning among O on Rh (with 0.44 of a layer, against the measured 0.5), and the mean absolute error was 0.18 eV (20% of the mean size) in rev-vdW-DF2, 0.33 (37%) in r²SCAN+rVV10, 0.18 (21%) in optB88-vdW and 0.27 (30%) in RPBE. These are too few for a pass.", "A lower arrangement may exist. A fragment that is no step's reactant has seldom had such a start.", "Of 161 random states and tops on covered faces, a search twice as long from another seed found one lower by over 0.1 eV for 29 (18%), by 1.12 eV at most, and only a higher one for 25. It found one for 1 of the 2 that had none.", "In 14 random cases with no spin in the narrower cells, VASP's r²SCAN+rVV10 gave the saddles' heights over their two ends within 0.008 eV of this program's on average (1.0% of their mean size), and 0.04 eV at worst."], "search": "The learned potential PET-MAD relaxed 118 starts, and then 64 changes to the lowest. Some were set aside, as one of the slab's atoms left its site (7 starts); a spectator rose out of contact with the slab (4 starts); it bonded to a spectator (3 starts). Another learned potential relaxed the lowest again. DFT relaxed 4 of the proposed structures.", "reaction": "0.5 H2(g) → H*", "its_energy_eV": {"covered": {"rev-vdW-DF2": -0.23, "r²SCAN+rVV10": -0.33, "optB88-vdW": -0.18, "RPBE": -0.08, "range": "0.25 eV, 122% of their mean size (0.15 eV without RPBE)", "signs": "agree"}, "clean": {"rev-vdW-DF2": -0.36, "r²SCAN+rVV10": -0.46, "optB88-vdW": -0.33, "RPBE": -0.22}}, "rise_from_the_clean_face_eV": {"rev-vdW-DF2": 0.13, "r²SCAN+rVV10": 0.13, "optB88-vdW": 0.15, "RPBE": 0.14, "range": "0.02 eV, 15% of their mean size (0.02 eV without RPBE)", "signs": "agree"}, "in_rev-vdW-DF2": {"bonded": "H to 1 Si and 1 Ta", "bonded_on_the_clean_face": "H to 1 Si and 1 Ta", "bonds_to_the_slab_Å": {"H1–Si(s)": [1.71], "H1–Ta(s)": [1.9]}, "bader_charge_e": -0.51, "work_function_eV": {"the_layer_alone": 5.26, "with_it": 5.2}, "wavenumbers_cm-1": "655 1055 1422", "to_the_nearest_spectators_Å": ["H1–Br(l) 2.87", "H1–Br(l) 2.95", "H1–Br(l) 3.26"], "structure_Å": "H1 0.00 0.00 0.21; Ta(s) -1.43 0.27 -1.00; Si(s) 0.22 -1.65 -0.13; Br(l) 0.29 -2.17 2.08; Br(l) -2.68 -0.09 1.44; Br(l) -0.55 2.53 2.20"}, "notes_on_the_results": {"doubts": ["H*, with the layer, moves an atom of the slab by about 1.39 Å, so it doesn't simply lie on the face as that was cut."]}, "run_times": ["a search for a fragment's layers with the learned potential PET-MAD (109 atoms): 3,110 s on 16 vCPUs (AMD EPYC).", "anneals by molecular dynamics, and relaxations with a learned potential, and not DFT (99 atoms): 97 s on one shared H100.", "relaxations with a learned potential, and not DFT, 2 runs (99 to 100 atoms): 2 s each on one shared H100.", "rev-vdW-DF2 relaxation of a slab in our DFT code, 8 runs (99 to 100 atoms): 94 to 333 s each on 16 vCPUs (AMD EPYC, Intel Xeon).", "rev-vdW-DF2 single point on a slab in our DFT code, with a search for lower electronic states, 4 runs (99 to 100 atoms): 33 to 465 s each on 16 vCPUs (AMD EPYC, Intel Xeon).", "a search for a fragment's poses with the learned potential PET-MAD (88 atoms): 62 s on 16 vCPUs (AMD EPYC).", "a search for a fragment's poses among spectators with the learned potential PET-MAD (100 atoms): 668 s on 16 vCPUs (AMD EPYC).", "r²SCAN+rVV10 single point on a slab in our DFT code, with a search for lower electronic states, 2 runs (99 to 100 atoms): 236 to 283 s each on 16 vCPUs (AMD EPYC, Intel Xeon).", "optB88-vdW single point on a slab in our DFT code, with a search for lower electronic states, 2 runs (99 to 100 atoms): 57 to 136 s each on 16 vCPUs (AMD EPYC, Intel Xeon).", "RPBE single point on a slab in our DFT code, with a search for lower electronic states, 2 runs (99 to 100 atoms): 44 to 74 s each on 16 vCPUs (AMD EPYC).", "rev-vdW-DF2 force constants of an adsorbate by finite differences in our DFT code (100 atoms): 359 s on 16 vCPUs (Intel Xeon)."]}